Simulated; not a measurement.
{"film": "amorphous In–Ga–Zn oxide (In:Ga:Zn = 1:4:1)", "defect": "one added H", "method": "Plane-wave PAW DFT in VASP 6.6.1, with the potentials In_d, Ga_d_GW, Zn, O and H, at 450 eV, in a periodic amorphous cell of about 72 metal atoms, made self-consistent at the one k-point (¼, ¼, ¼). Each run begins with a rough one in PBEsol, which in a charged cell gives a BRMIX warning, as it starts from neutral atoms. Every run is a single point at a structure that r²SCAN relaxed in our DFT code, in a cell that a learned potential had quenched. A defect's structure is a minimum from a search about one site. It needn't be the lowest there, nor its charge the stable one. The cell has one defect for about 100 O, and a uniform background cancels any charge. Its O are matched to the perfect film's by the least movement, which also names any vacant site, and a distance from the defect is from the nearest of that site and its H. r²SCAN and LAK are meta-GGAs, and HSE06 is a screened hybrid. A quadrupole coupling, as NMR sees it, is C_Q = eQV_zz/h, where V_zz is the largest principal value in size of the electric field gradient at the nucleus, with the atoms at rest and no spin. η is that tensor's asymmetry, from 0 to 1, and near 1 the sign of C_Q means little. Q is 2.85783 for ²H, −25.58 for ¹⁷O, 772 for ¹¹⁵In, 107 for ⁷¹Ga and 122 for ⁶⁷Zn, in mb (Pyykkö, Mol. Phys. 116, 1328, 2018), the last good to 8%. The cores are frozen, so their polarisation is left out. The atoms described are any H, any hydroxyl's O, the nearest metal to any H on metal and, where electrons are trapped, the nearby metal or pair of metals whose spheres gain most s electrons in r²SCAN. Beside an H, those must also match the metals that hold the electrons in our DFT code. If that leaves no O or no metal, the most changed one is added, which is that within 4 Å whose 1s level the defect moves most, up or down. In, Ga and Zn count as bonded to O within 2.65, 2.35 and 2.5 Å, and to H within 2.45, 2.2 and 2.25, and H to O within 1.3.", "film's_making": "The film is modelled by 8 cubic, periodic and stoichiometric cells of 174 atoms, with no surface and no hydrogen of their own. A learned potential cooled each from a melt, at 10 K/ps from 1,900 to 700 K, at no pressure. r²SCAN relaxed the cells to zero pressure, though a cube keeps a shear stress of about 1 GPa, and aged them: it put a vacancy (neutral, and +2) or a proton at each O, or a hydride beside each metal atom, relaxed, undid that and relaxed again, and kept any form that was over 0.04 eV lower with no O–O or metal–metal bond. A wider search can still find lower ones. A sputtered or ALD film isn't made so, and its structure may differ.", "known_errors": "Against PySCF's r²SCAN with all electrons in 11 small molecules, the gradients at In, Ga and Zn were on average 10 to 12% too small with the usual potentials, and 2 to 4% with semicore ones, which free the next s and p shells. With either they were about 4% too small at O, and 3% too large at H. In four cells of amorphous InGaZnO₄, semicore potentials raised In's by 10%, Ga's by 9% and Zn's by 4%. No value here is corrected for that. In five defects' cells with the usual potentials, a cutoff of 600 eV or four k-points moved an element's in r²SCAN by under 1% on average. No larger cell was tried, and no second code has repeated a film.", "lab_check": "Against seven measured couplings of Zn, Ga and O in crystalline oxides and hydroxides, r²SCAN's median miss was 20%, which misses our bar of 15%, LAK's 20% and HSE06's 18%. r²SCAN's were 20 to 26% too small at three Ga, 43% at the one Zn, and up to 17% too large at three O. With semicore potentials, which we tried afterwards, its median miss was 18%. We found none at In or H, or in a film.", "series": "Quadrupole couplings: added H atoms in amorphous In–Ga–Zn oxide (In:Ga:Zn = 1:4:1)", "cell": {"name": "cell 6, site 145", "atoms_with_no_defect": "In12 Ga48 Zn12 O102", "side_Å": 13.08, "film's_density_g/cm³": 5.53}, "charge": "+1", "hydrogen_is": "a hydroxyl", "atoms_within_4_Å_of_the_defect_or_described_below,_by_their_numbers_in_this_cell,_xyz_in_Å": "H 174: 0.00 0.00 0.00; O 85: 0.32 0.18 0.90; O 173: 1.11 -2.06 -0.23; Ga 57: 1.74 1.42 0.94; In 8: 0.33 -2.01 1.76; O 117: -2.59 -0.10 -0.75; O 145: -0.69 0.25 -2.87; Ga 32: -2.56 1.64 -0.03; Zn 71: -0.63 1.51 2.64; O 94: -1.51 2.54 1.18; O 151: -1.77 -2.30 1.39; O 86: 1.80 2.69 -0.34; Ga 54: -2.75 -1.91 -0.21; In 2: 3.01 -1.56 0.33; O 169: -1.43 -2.71 -1.59; O 112: 3.32 0.42 0.97; O 136: 1.23 2.09 2.56; Ga 42: -1.01 -1.54 -3.01; O 137: -2.13 2.27 -1.74; O 115: 2.56 0.54 -2.45; O 74: -2.09 0.31 3.02; O 89: 0.41 -1.02 3.66; Ga 21: -2.67 0.74 -2.76; Ga 23: 2.37 2.33 -2.11; In 9: 0.74 -3.54 -1.62", "nuclei": [{"nucleus": "²H of atom 174", "is": "a hydroxyl's H", "neighbours_(and_how_many_O_each_metal_has)": "nearest O at 0.970 and 2.35 Å; its O has Ga at 1.89 Å (4 O), In at 2.35 Å (6 O), Zn at 2.38 Å (5 O)", "C_Q_MHz": {"r²SCAN": 0.287, "LAK": 0.287, "HSE06": 0.289}, "η": {"r²SCAN": 0.07, "LAK": 0.07, "HSE06": 0.07}}, {"nucleus": "¹⁷O of atom 85", "is": "a hydroxyl's O", "neighbours_(and_how_many_O_each_metal_has)": "Ga at 1.89 Å (4 O), In at 2.35 Å (6 O), Zn at 2.38 Å (5 O); H at 0.970 Å", "from_the_defect_Å": 0.97, "in_the_perfect_film": "Ga at 1.82 Å (4 O), Zn at 2.00 Å (4 O), In at 2.12 Å (6 O)", "moved_from_there_Å": 0.18, "in_the_perfect_film_in_r²SCAN": {"C_Q_MHz": -4.36, "η": 0.91}, "C_Q_MHz": {"r²SCAN": -6.32, "LAK": -6.54, "HSE06": -6.34}, "η": {"r²SCAN": 0.93, "LAK": 0.87, "HSE06": 0.94}}, {"nucleus": "⁷¹Ga of atom 57", "is": "the most changed metal within 4 Å", "neighbours": "O at 1.81, 1.82, 1.86 and 1.89 Å; nearest metal Zn at 2.92 Å", "from_the_defect_Å": 2.44, "in_the_perfect_film": "O at 1.82, 1.83, 1.85 and 1.89 Å; nearest metal Zn at 2.71 Å", "moved_from_there_Å": 0.1, "in_the_perfect_film_in_r²SCAN": {"C_Q_MHz": -16.7, "η": 0.61}, "C_Q_MHz": {"r²SCAN": 14.9, "LAK": 14.9, "HSE06": 15.4}, "η": {"r²SCAN": 0.84, "LAK": 0.84, "HSE06": 0.83}}], "other_atoms_within_4_Å": {"columns": "the atom (and its neighbours), its distance from the defect in Å, C_Q in MHz in the perfect film in r²SCAN, the same here in r²SCAN, LAK and HSE06, and η here in r²SCAN", "rows": ["O 173 (In3) 2.35 5.39 4.95 4.59 5.20 0.28", "In 8 (6 O) 2.69 -109 -131 -128 -137 0.95", "O 117 (Ga3) 2.69 6.40 5.89 5.52 6.07 0.93", "O 145 (Ga3) 2.96 4.88 4.33 3.97 4.53 0.54", "Ga 32 (4 O) 3.04 -18.9 -16.1 -16.2 -17.2 0.48", "Zn 71 (5 O, was 4 O) 3.10 -18.5 29.1 29.7 29.7 0.90", "O 94 (InGaZn) 3.18 5.65 5.66 5.22 5.88 0.82", "O 151 (InGa2Zn) 3.22 -1.55 -1.64 -1.51 -1.81 0.33", "O 86 (Ga2Zn) 3.26 4.87 4.76 4.41 4.92 0.41", "Ga 54 (5 O) 3.35 10.1 -11.4 -11.6 -12.0 0.74", "In 2 (5 O) 3.41 133 133 131 139 0.63", "O 169 (InGa2Zn) 3.45 2.19 2.04 1.97 -2.05 0.96", "O 112 (InGa2) 3.48 6.68 6.96 6.58 7.14 0.17", "O 136 (InGaZn) 3.52 4.63 5.22 4.83 5.44 0.09", "Ga 42 (4 O) 3.53 31.6 31.7 31.6 32.6 0.43", "O 137 (InGa2) 3.57 6.26 6.21 5.81 6.41 0.47", "O 115 (Ga2) 3.58 -4.80 -5.12 -4.73 -5.39 0.55", "O 74 (Ga2Zn) 3.68 5.51 5.34 5.01 5.52 0.26", "O 89 (InGaZn) 3.82 4.20 4.59 4.40 4.73 0.32", "Ga 21 (6 O) 3.91 17.9 17.2 17.3 17.7 0.70", "Ga 23 (4 O) 3.94 -14.9 17.1 17.2 17.8 0.79", "In 9 (6 O) 3.96 -167 136 135 143 0.90"]}, "run_times": ["r²SCAN ground state, with core levels and field gradients, in VASP, 2 runs (174 to 175 atoms): 579 to 820 s each on 16 vCPUs (AMD EPYC, Intel Xeon).", "LAK ground state, with core levels and field gradients, in VASP (175 atoms): 1,253 s on 16 vCPUs (Intel Xeon).", "HSE06 ground state, with core levels and field gradients, in VASP (175 atoms): 5,864 s on 16 vCPUs (Intel Xeon)."]}